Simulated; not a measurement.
{"material": "amorphous Y₀.₆Be₀.₄O₁.₃ on GaN", "family": "amorphous insulators on GaN and silicon carbide", "design": {"channel": "GaN", "host": "Y", "guest": "Be", "share": 0.4, "nitrogen": 0}, "what": "one periodic stack of amorphous Y₀.₆Be₀.₄O₁.₃ and GaN(0001), with two interfaces", "formula": "Be20Ga120Y30H18N120O74", "method": "Quenched from the melt with the learned potential PET-MAD, and partly relaxed in r²SCAN with the channel's inner planes held. The barriers use this stack's line-up, HSE06 edges for the channel, and dielectric-dependent PBE0 edges for the vibrating glass. The channel is two mirrored halves, whose backs are capped with hydrogen and face each other across a gap.", "check_against_measurements": {"summary": "Barriers for holes were compared with 18 photoemission values from three groups, mostly of simple oxides on GaN. A change of insulator within one group's values was 0.63 eV off, against 1.03 eV for predicting no change, but among the metal oxides alone it was hardly better than predicting no change. Barriers for electrons failed the same check (1.6 eV off, no better than no change), and oxynitrides, the interface's own dipole and the other properties are unchecked.", "properties": {"barrier for holes": {"bar": "missed, with an error in a change of 0.63 eV, where 0.5 was allowed and predicting no change gives 1.03", "least_change_taken_as_resolved": "0.65 eV"}}, "failed": {"barrier for electrons": "an error in a change of 1.63 eV, against a bar of 0.50 and 1.60 for predicting no change"}}, "known_limit": "Against 12 measured cases on GaN and SiC, ten of this method's conduction edges were within about 0.8 eV, as often high as low. MgO's was about 3 eV too low, and that of an oxide of Al and Ti 1.5 eV too high. So a change in the barrier for electrons between insulators was no better than predicting none.", "caveats": ["By our own rule, a cell is partly crystallised if its cations' strongest Bragg peak is over half a perfect crystal's. Glassy ones have 0.15 to 0.4 of it, and some lie between.", "The hybrid's gaps of these glasses can miss those of real films by about 2 eV either way. Silica's is 9.9 eV against a measured 8.9 (Afanas'ev and Stesmans, 2000), and MgO's barriers on GaN are 2.3 eV for holes and 0.1 for electrons, against a measured 1.2 and 2.8 (Supardan and colleagues, 2019)."], "quench_ps": 13.8, "partly_crystallised": false, "strongest_bragg_peak_of_the_cations": 0.207, "barriers_ev": {"electrons": 1.826, "holes": 1.364}, "r2scan_gap_at_one_k_point_ev": 2.253, "largest_force_left_ev_angstrom": 0.074, "structure_from_learned_potential": {"lattice_angstrom": [[9.567, 5.524, 0.0], [-9.567, 5.524, 0.0], [0.0, 0.0, 44.85]], "sites_fractional": [["Ga", 0.9998, 0.5072, 0.6247], ["Ga", 0.176, 0.8348, 0.6273], ["Ga", 0.0085, 0.9978, 0.6263], ["Ga", 0.1756, 0.3319, 0.6228], ["Ga", 0.3349, 0.6614, 0.6276], ["Ga", 0.3436, 0.1717, 0.627], ["Ga", 0.5101, 0.501, 0.6213], ["Ga", 0.668, 0.8324, 0.6261], ["Ga", 0.5079, 0.0052, 0.6275], ["Ga", 0.6738, 0.3362, 0.6228], ["Ga", 0.8333, 0.6663, 0.6234], ["Ga", 0.8387, 0.1705, 0.6256], ["N", 0.1725, 0.6678, 0.6118], ["N", 0.3398, 0.0033, 0.6127], ["N", 0.1729, 0.1633, 0.6111], ["N", 0.3406, 0.5022, 0.6104], ["N", 0.5001, 0.8333, 0.6128], ["N", 0.5051, 0.3315, 0.6093], ["N", 0.6709, 0.6712, 0.6095], ["N", 0.8399, 0.0015, 0.6126], ["N", 0.6721, 0.1675, 0.6109], ["N", 0.8359, 0.5024, 0.6088], ["N", 0.0066, 0.8316, 0.6118], ["N", 0.0076, 0.3387, 0.6122], ["Ga", 0.1679, 0.6673, 0.5682], ["Ga", 0.3343, 0.0006, 0.5687], ["Ga", 0.1676, 0.1653, 0.5676], ["Ga", 0.3341, 0.5014, 0.5672], ["Ga", 0.4996, 0.8332, 0.5687], ["Ga", 0.4999, 0.332, 0.5667], ["Ga", 0.6675, 0.6679, 0.5667], ["Ga", 0.8344, 0.0, 0.5684], ["Ga", 0.6668, 0.166, 0.5676], ["Ga", 0.8336, 0.5003, 0.5664], ["Ga", 0.0015, 0.8333, 0.568], ["Ga", 0.0006, 0.3342, 0.5679], ["N", 0.0, 0.5, 0.5534], ["N", 0.1667, 0.8333, 0.5534], ["N", 0.0, 0.0, 0.5534], ["N", 0.1667, 0.3333, 0.5534], ["N", 0.3333, 0.6667, 0.5534], ["N", 0.3333, 0.1667, 0.5534], ["N", 0.5, 0.5, 0.5534], ["N", 0.6667, 0.8333, 0.5534], ["N", 0.5, 0.0, 0.5534], ["N", 0.6667, 0.3333, 0.5534], ["N", 0.8333, 0.6667, 0.5534], ["N", 0.8333, 0.1667, 0.5534], ["Ga", 0.0, 0.5, 0.5098], ["Ga", 0.1667, 0.8333, 0.5098], ["Ga", 0.0, 0.0, 0.5098], ["Ga", 0.1667, 0.3333, 0.5098], ["Ga", 0.3333, 0.6667, 0.5098], ["Ga", 0.3333, 0.1667, 0.5098], ["Ga", 0.5, 0.5, 0.5098], ["Ga", 0.6667, 0.8333, 0.5098], ["Ga", 0.5, 0.0, 0.5098], ["Ga", 0.6667, 0.3333, 0.5098], ["Ga", 0.8333, 0.6667, 0.5098], ["Ga", 0.8333, 0.1667, 0.5098], ["N", 0.1667, 0.6667, 0.4955], ["N", 0.3333, 1.0, 0.4955], ["N", 0.1667, 0.1667, 0.4955], ["N", 0.3333, 0.5, 0.4955], ["N", 0.5, 0.8333, 0.4955], ["N", 0.5, 0.3333, 0.4955], ["N", 0.6667, 0.6667, 0.4955], ["N", 0.8333, 1.0, 0.4955], ["N", 0.6667, 0.1667, 0.4955], ["N", 0.8333, 0.5, 0.4955], ["N", 0.0, 0.8333, 0.4955], ["N", 1.0, 0.3333, 0.4955], ["Ga", 0.1667, 0.6667, 0.4519], ["Ga", 0.3333, 1.0, 0.4519], ["Ga", 0.1667, 0.1667, 0.4519], ["Ga", 0.3333, 0.5, 0.4519], ["Ga", 0.5, 0.8333, 0.4519], ["Ga", 0.5, 0.3333, 0.4519], ["Ga", 0.6667, 0.6667, 0.4519], ["Ga", 0.8333, 1.0, 0.4519], ["Ga", 0.6667, 0.1667, 0.4519], ["Ga", 0.8333, 0.5, 0.4519], ["Ga", 0.0, 0.8333, 0.4519], ["Ga", 1.0, 0.3333, 0.4519], ["N", 0.0, 0.5, 0.4376], ["N", 0.1667, 0.8333, 0.4376], ["N", 0.0, 0.0, 0.4376], ["N", 0.1667, 0.3333, 0.4376], ["N", 0.3333, 0.6667, 0.4376], ["N", 0.3333, 0.1667, 0.4376], ["N", 0.5, 0.5, 0.4376], ["N", 0.6667, 0.8333, 0.4376], ["N", 0.5, 0.0, 0.4376], ["N", 0.6667, 0.3333, 0.4376], ["N", 0.8333, 0.6667, 0.4376], ["N", 0.8333, 0.1667, 0.4376], ["Ga", 0.0, 0.5, 0.394], ["Ga", 0.1667, 0.8333, 0.394], ["Ga", 0.0, 0.0, 0.394], ["Ga", 0.1667, 0.3333, 0.394], ["Ga", 0.3333, 0.6667, 0.394], ["Ga", 0.3333, 0.1667, 0.394], ["Ga", 0.5, 0.5, 0.394], ["Ga", 0.6667, 0.8333, 0.394], ["Ga", 0.5, 0.0, 0.394], ["Ga", 0.6667, 0.3333, 0.394], ["Ga", 0.8333, 0.6667, 0.394], ["Ga", 0.8333, 0.1667, 0.394], ["N", 0.1667, 0.6667, 0.3797], ["N", 0.3333, 1.0, 0.3797], ["N", 0.1667, 0.1667, 0.3797], ["N", 0.3333, 0.5, 0.3797], ["N", 0.5, 0.8333, 0.3797], ["N", 0.5, 0.3333, 0.3797], ["N", 0.6667, 0.6667, 0.3797], ["N", 0.8333, 1.0, 0.3797], ["N", 0.6667, 0.1667, 0.3797], ["N", 0.8333, 0.5, 0.3797], ["N", 0.0, 0.8333, 0.3797], ["N", 1.0, 0.3333, 0.3797], ["H", 0.3333, 1.0, 0.3569], ["H", 0.1667, 0.1667, 0.3569], ["H", 0.3333, 0.5, 0.3569], ["H", 0.5, 0.8333, 0.3569], ["H", 0.6667, 0.6667, 0.3569], ["H", 0.6667, 0.1667, 0.3569], ["H", 0.8333, 0.5, 0.3569], ["H", 0.0, 0.8333, 0.3569], ["H", 1.0, 0.3333, 0.3569], ["Ga", 0.0043, 0.5022, 0.9978], ["Ga", 0.1679, 0.8395, 0.9977], ["Ga", 0.9924, 0.0004, 0.0004], ["Ga", 0.1693, 0.3335, 0.9988], ["Ga", 0.3382, 0.6747, 0.9999], ["Ga", 0.3256, 0.1633, 0.0005], ["Ga", 0.4982, 0.5073, 0.0003], ["Ga", 0.6666, 0.8407, 0.0011], ["Ga", 0.4983, 0.0005, 0.0038], ["Ga", 0.6549, 0.3318, 0.9998], ["Ga", 0.8294, 0.6592, 0.9987], ["Ga", 0.8293, 0.1722, 0.9997], ["N", 0.1666, 0.6717, 0.0128], ["N", 0.3295, 0.0012, 0.0151], ["N", 0.1612, 0.1646, 0.0148], ["N", 0.3301, 0.5032, 0.0142], ["N", 0.5011, 0.8348, 0.0167], ["N", 0.4911, 0.3349, 0.0143], ["N", 0.6696, 0.6716, 0.0137], ["N", 0.831, 0.0061, 0.0151], ["N", 0.6644, 0.1723, 0.015], ["N", 0.8318, 0.495, 0.0129], ["N", 0.995, 0.8314, 0.0122], ["N", 0.002, 0.3356, 0.0127], ["Ga", 0.1668, 0.6675, 0.0569], ["Ga", 0.332, 0.9998, 0.0583], ["Ga", 0.166, 0.1667, 0.0579], ["Ga", 0.3327, 0.5003, 0.0576], ["Ga", 0.5001, 0.8327, 0.059], ["Ga", 0.4988, 0.3334, 0.0579], ["Ga", 0.6675, 0.6675, 0.0576], ["Ga", 0.8331, 0.001, 0.0582], ["Ga", 0.6673, 0.168, 0.0583], ["Ga", 0.8336, 0.4991, 0.0572], ["Ga", 0.9995, 0.833, 0.0569], ["Ga", 0.0006, 0.3338, 0.057], ["N", 0.0, 0.5, 0.0722], ["N", 0.1667, 0.8333, 0.0722], ["N", 0.0, 0.0, 0.0722], ["N", 0.1667, 0.3333, 0.0722], ["N", 0.3333, 0.6667, 0.0722], ["N", 0.3333, 0.1667, 0.0722], ["N", 0.5, 0.5, 0.0722], ["N", 0.6667, 0.8333, 0.0722], ["N", 0.5, 0.0, 0.0722], ["N", 0.6667, 0.3333, 0.0722], ["N", 0.8333, 0.6667, 0.0722], ["N", 0.8333, 0.1667, 0.0722], ["Ga", 0.0, 0.5, 0.1158], ["Ga", 0.1667, 0.8333, 0.1158], ["Ga", 0.0, 0.0, 0.1158], ["Ga", 0.1667, 0.3333, 0.1158], ["Ga", 0.3333, 0.6667, 0.1158], ["Ga", 0.3333, 0.1667, 0.1158], ["Ga", 0.5, 0.5, 0.1158], ["Ga", 0.6667, 0.8333, 0.1158], ["Ga", 0.5, 0.0, 0.1158], ["Ga", 0.6667, 0.3333, 0.1158], ["Ga", 0.8333, 0.6667, 0.1158], ["Ga", 0.8333, 0.1667, 0.1158], ["N", 0.1667, 0.6667, 0.1301], ["N", 0.3333, 1.0, 0.1301], ["N", 0.1667, 0.1667, 0.1301], ["N", 0.3333, 0.5, 0.1301], ["N", 0.5, 0.8333, 0.1301], ["N", 0.5, 0.3333, 0.1301], ["N", 0.6667, 0.6667, 0.1301], ["N", 0.8333, 1.0, 0.1301], ["N", 0.6667, 0.1667, 0.1301], ["N", 0.8333, 0.5, 0.1301], ["N", 0.0, 0.8333, 0.1301], ["N", 1.0, 0.3333, 0.1301], ["Ga", 0.1667, 0.6667, 0.1737], ["Ga", 0.3333, 1.0, 0.1737], ["Ga", 0.1667, 0.1667, 0.1737], ["Ga", 0.3333, 0.5, 0.1737], ["Ga", 0.5, 0.8333, 0.1737], ["Ga", 0.5, 0.3333, 0.1737], ["Ga", 0.6667, 0.6667, 0.1737], ["Ga", 0.8333, 1.0, 0.1737], ["Ga", 0.6667, 0.1667, 0.1737], ["Ga", 0.8333, 0.5, 0.1737], ["Ga", 0.0, 0.8333, 0.1737], ["Ga", 1.0, 0.3333, 0.1737], ["N", 0.0, 0.5, 0.188], ["N", 0.1667, 0.8333, 0.188], ["N", 0.0, 0.0, 0.188], ["N", 0.1667, 0.3333, 0.188], ["N", 0.3333, 0.6667, 0.188], ["N", 0.3333, 0.1667, 0.188], ["N", 0.5, 0.5, 0.188], ["N", 0.6667, 0.8333, 0.188], ["N", 0.5, 0.0, 0.188], ["N", 0.6667, 0.3333, 0.188], ["N", 0.8333, 0.6667, 0.188], ["N", 0.8333, 0.1667, 0.188], ["Ga", 0.0, 0.5, 0.2316], ["Ga", 0.1667, 0.8333, 0.2316], ["Ga", 0.0, 0.0, 0.2316], ["Ga", 0.1667, 0.3333, 0.2316], ["Ga", 0.3333, 0.6667, 0.2316], ["Ga", 0.3333, 0.1667, 0.2316], ["Ga", 0.5, 0.5, 0.2316], ["Ga", 0.6667, 0.8333, 0.2316], ["Ga", 0.5, 0.0, 0.2316], ["Ga", 0.6667, 0.3333, 0.2316], ["Ga", 0.8333, 0.6667, 0.2316], ["Ga", 0.8333, 0.1667, 0.2316], ["N", 0.1667, 0.6667, 0.2459], ["N", 0.3333, 1.0, 0.2459], ["N", 0.1667, 0.1667, 0.2459], ["N", 0.3333, 0.5, 0.2459], ["N", 0.5, 0.8333, 0.2459], ["N", 0.5, 0.3333, 0.2459], ["N", 0.6667, 0.6667, 0.2459], ["N", 0.8333, 1.0, 0.2459], ["N", 0.6667, 0.1667, 0.2459], ["N", 0.8333, 0.5, 0.2459], ["N", 0.0, 0.8333, 0.2459], ["N", 1.0, 0.3333, 0.2459], ["H", 0.3333, 1.0, 0.2686], ["H", 0.1667, 0.1667, 0.2686], ["H", 0.3333, 0.5, 0.2686], ["H", 0.5, 0.8333, 0.2686], ["H", 0.6667, 0.6667, 0.2686], ["H", 0.6667, 0.1667, 0.2686], ["H", 0.8333, 0.5, 0.2686], ["H", 0.0, 0.8333, 0.2686], ["H", 1.0, 0.3333, 0.2686], ["Be", 0.5001, 0.8547, 0.9497], ["O", 0.4677, 0.7211, 0.7195], ["O", 0.1208, 0.1179, 0.914], ["O", 0.0307, 0.3756, 0.9074], ["O", 0.1901, 0.5196, 0.7219], ["Y", 0.7453, 0.4226, 0.8765], ["O", 0.8629, 0.7092, 0.7889], ["Y", 0.6854, 0.6996, 0.9328], ["O", 0.0358, 0.1813, 0.7131], ["O", 0.3908, 0.8852, 0.8636], ["Y", 0.8911, 0.5249, 0.7978], ["Be", 0.4673, 0.2345, 0.733], ["O", 0.7415, 0.4055, 0.7594], ["Y", 0.4132, 0.3445, 0.9334], ["Y", 0.4731, 0.5349, 0.8653], ["O", 0.0349, 0.5112, 0.9561], ["Be", 0.8826, 0.4645, 0.7367], ["O", 0.2844, 0.7776, 0.7409], ["O", 0.6516, 0.8174, 0.822], ["O", 0.8371, 0.5492, 0.7128], ["O", 0.2163, 0.7204, 0.9058], ["O", 0.3796, 0.4666, 0.7058], ["O", 0.513, 0.4782, 0.6623], ["O", 0.6292, 0.4761, 0.9107], ["O", 0.6067, 0.3192, 0.9588], ["O", 0.835, 0.9982, 0.7682], ["O", 0.3397, 0.4499, 0.9031], ["Y", 0.1979, 0.1365, 0.7007], ["Y", 0.9706, 0.247, 0.7535], ["Be", 0.7177, 0.4548, 0.9399], ["Y", 0.9526, 0.8888, 0.7602], ["O", 0.3808, 0.6331, 0.7784], ["O", 0.4636, 0.3121, 0.8536], ["Be", 0.6865, 0.4741, 0.7353], ["Y", 0.6306, 0.2001, 0.7867], ["O", 0.8849, 0.3366, 0.7204], ["Be", 0.1381, 0.1578, 0.9486], ["O", 0.1698, 0.8625, 0.9564], ["O", 0.0205, 0.5495, 0.7579], ["Y", 0.6261, 0.6529, 0.6993], ["O", 0.4716, 0.426, 0.8014], ["Be", 0.3591, 0.4144, 0.6742], ["O", 0.8105, 0.1661, 0.9582], ["Y", 0.6196, 0.1489, 0.9324], ["O", 0.72, 0.0453, 0.7231], ["Be", 0.5752, 0.4048, 0.8282], ["O", 0.8133, 0.6421, 0.6639], ["O", 0.33, 0.2209, 0.743], ["Y", 0.1558, 0.715, 0.858], ["Be", 0.4276, 0.7571, 0.7524], ["O", 0.811, 0.614, 0.957], ["Y", 0.0491, 0.2148, 0.8836], ["O", 0.1795, 0.3007, 0.8422], ["Y", 0.0457, 0.3804, 0.686], ["Y", 0.4481, 0.8196, 0.8158], ["O", 0.8134, 0.4058, 0.9231], ["Y", 0.0131, 0.6927, 0.9278], ["O", 0.2857, 0.137, 0.9587], ["O", 0.6903, 0.3584, 0.823], ["O", 0.4161, 0.121, 0.8042], ["O", 0.3787, 0.7023, 0.9598], ["Be", 0.3709, 0.8786, 0.9015], ["Y", 0.1915, 0.4705, 0.8146], ["O", 0.3198, 0.6401, 0.6693], ["O", 0.1991, 0.322, 0.9579], ["Y", 0.373, 0.8374, 0.6931], ["Be", 0.9673, 0.9857, 0.9225], ["O", 0.8504, 0.2442, 0.7914], ["Be", 0.2838, 0.0047, 0.9414], ["O", 0.9779, 0.0337, 0.9597], ["O", 0.5463, 0.9034, 0.7687], ["O", 0.1719, 0.316, 0.7788], ["O", 0.5235, 0.0202, 0.6688], ["Y", 0.6668, 0.9422, 0.8804], ["Be", 0.9408, 0.3916, 0.9317], ["O", 0.8422, 0.0263, 0.9135], ["O", 0.2049, 0.3324, 0.6636], ["Y", 0.477, 0.1083, 0.855], ["O", 0.1347, 0.9941, 0.7918], ["Be", 0.8211, 0.0325, 0.9484], ["O", 0.5116, 0.5297, 0.9596], ["O", 0.5147, 0.8905, 0.9151], ["O", 0.4946, 0.9844, 0.9639], ["O", 0.043, 0.5288, 0.8292], ["Y", 0.6714, 0.1935, 0.7004], ["Be", 0.5345, 0.3454, 0.6766], ["Y", 0.802, 0.0452, 0.8149], ["O", 0.6697, 0.8231, 0.6666], ["O", 0.8475, 0.1855, 0.6666], ["O", 0.5023, 0.1187, 0.7397], ["O", 0.3528, 0.6214, 0.843], ["Be", 0.1462, 0.8927, 0.8153], ["O", 0.6776, 0.8725, 0.9594], ["Be", 0.3362, 0.5837, 0.7044], ["O", 0.5705, 0.3496, 0.7118], ["Y", 0.3734, 0.4448, 0.7539], ["Y", 0.9946, 0.7769, 0.6929], ["O", 0.8885, 0.0242, 0.8559], ["Y", 0.87, 0.7886, 0.8643], ["Y", 0.2794, 0.219, 0.8115], ["O", 0.3749, 0.0286, 0.9128], ["O", 0.379, 0.211, 0.6682], ["O", 0.0828, 0.8657, 0.846], ["Y", 0.8413, 0.0013, 0.6906], ["O", 0.9171, 0.8285, 0.9134], ["O", 0.6594, 0.1825, 0.8833], ["Y", 0.2969, 0.9685, 0.7644], ["O", 0.9341, 0.6304, 0.8793], ["O", 0.238, 0.8258, 0.8062], ["Be", 0.6885, 0.9693, 0.7526], ["O", 0.9659, 0.5097, 0.6653], ["Y", 0.2326, 0.5372, 0.9292], ["Be", 0.8207, 0.505, 0.6766], ["O", 0.8381, 0.8242, 0.7163], ["O", 0.0233, 0.9843, 0.6678], ["O", 0.1289, 0.9351, 0.7279], ["O", 0.6467, 0.7358, 0.8861], ["O", 0.6148, 0.5663, 0.7463], ["O", 0.6128, 0.0473, 0.8263], ["O", 0.6785, 0.5718, 0.8413], ["Be", 0.1646, 0.6175, 0.7428], ["O", 0.68, 0.3565, 0.6642], ["Y", 0.6433, 0.648, 0.7957], ["O", 0.1929, 0.8337, 0.6686]]}, "structure_after_r2scan": {"lattice_angstrom": [[9.567, 5.524, 0.0], [-9.567, 5.524, 0.0], [0.0, 0.0, 44.85]], "sites_fractional": [["Ga", 0.9979, 0.5062, 0.6252], ["Ga", 0.1747, 0.8333, 0.6275], ["Ga", 0.0076, 0.9969, 0.6266], ["Ga", 0.1732, 0.3304, 0.6229], ["Ga", 0.3332, 0.6598, 0.6276], ["Ga", 0.3421, 0.1702, 0.6272], ["Ga", 0.508, 0.4996, 0.6219], ["Ga", 0.6661, 0.8309, 0.6264], ["Ga", 0.5062, 0.0036, 0.628], ["Ga", 0.672, 0.3352, 0.6234], ["Ga", 0.8315, 0.6649, 0.6236], ["Ga", 0.8369, 0.1698, 0.626], ["N", 0.1709, 0.6663, 0.612], ["N", 0.3387, 0.0021, 0.6129], ["N", 0.1718, 0.1623, 0.6112], ["N", 0.3389, 0.5004, 0.6105], ["N", 0.4986, 0.8322, 0.613], ["N", 0.5039, 0.331, 0.6096], ["N", 0.669, 0.6697, 0.6097], ["N", 0.8387, 0.0007, 0.613], ["N", 0.6703, 0.1665, 0.6113], ["N", 0.8341, 0.5009, 0.609], ["N", 0.0053, 0.8305, 0.612], ["N", 0.0057, 0.3379, 0.6123], ["Ga", 0.1676, 0.6671, 0.5683], ["Ga", 0.3342, 0.0005, 0.5688], ["Ga", 0.1676, 0.1652, 0.5677], ["Ga", 0.3341, 0.5012, 0.5673], ["Ga", 0.4993, 0.8332, 0.5688], ["Ga", 0.4999, 0.3321, 0.5669], ["Ga", 0.6673, 0.6677, 0.5669], ["Ga", 0.8342, 1.0, 0.5686], ["Ga", 0.6665, 0.1659, 0.5678], ["Ga", 0.8334, 0.5001, 0.5666], ["Ga", 0.0014, 0.8332, 0.5682], ["Ga", 0.0004, 0.3342, 0.5681], ["N", 0.0, 0.5, 0.5534], ["N", 0.1667, 0.8333, 0.5534], ["N", 0.0, 0.0, 0.5534], ["N", 0.1667, 0.3333, 0.5534], ["N", 0.3333, 0.6667, 0.5534], ["N", 0.3333, 0.1667, 0.5534], ["N", 0.5, 0.5, 0.5534], ["N", 0.6667, 0.8333, 0.5534], ["N", 0.5, 0.0, 0.5534], ["N", 0.6667, 0.3333, 0.5534], ["N", 0.8333, 0.6667, 0.5534], ["N", 0.8333, 0.1667, 0.5534], ["Ga", 0.0, 0.5, 0.5098], ["Ga", 0.1667, 0.8333, 0.5098], ["Ga", 0.0, 0.0, 0.5098], ["Ga", 0.1667, 0.3333, 0.5098], ["Ga", 0.3333, 0.6667, 0.5098], ["Ga", 0.3333, 0.1667, 0.5098], ["Ga", 0.5, 0.5, 0.5098], ["Ga", 0.6667, 0.8333, 0.5098], ["Ga", 0.5, 0.0, 0.5098], ["Ga", 0.6667, 0.3333, 0.5098], ["Ga", 0.8333, 0.6667, 0.5098], ["Ga", 0.8333, 0.1667, 0.5098], ["N", 0.1667, 0.6667, 0.4955], ["N", 0.3333, 1.0, 0.4955], ["N", 0.1667, 0.1667, 0.4955], ["N", 0.3333, 0.5, 0.4955], ["N", 0.5, 0.8333, 0.4955], ["N", 0.5, 0.3333, 0.4955], ["N", 0.6667, 0.6667, 0.4955], ["N", 0.8333, 1.0, 0.4955], ["N", 0.6667, 0.1667, 0.4955], ["N", 0.8333, 0.5, 0.4955], ["N", 0.0, 0.8333, 0.4955], ["N", 1.0, 0.3333, 0.4955], ["Ga", 0.1667, 0.6667, 0.4519], ["Ga", 0.3333, 1.0, 0.4519], ["Ga", 0.1667, 0.1667, 0.4519], ["Ga", 0.3333, 0.5, 0.4519], ["Ga", 0.5, 0.8333, 0.4519], ["Ga", 0.5, 0.3333, 0.4519], ["Ga", 0.6667, 0.6667, 0.4519], ["Ga", 0.8333, 1.0, 0.4519], ["Ga", 0.6667, 0.1667, 0.4519], ["Ga", 0.8333, 0.5, 0.4519], ["Ga", 0.0, 0.8333, 0.4519], ["Ga", 1.0, 0.3333, 0.4519], ["N", 0.0, 0.5, 0.4376], ["N", 0.1667, 0.8333, 0.4376], ["N", 0.0, 0.0, 0.4376], ["N", 0.1667, 0.3333, 0.4376], ["N", 0.3333, 0.6667, 0.4376], ["N", 0.3333, 0.1667, 0.4376], ["N", 0.5, 0.5, 0.4376], ["N", 0.6667, 0.8333, 0.4376], ["N", 0.5, 0.0, 0.4376], ["N", 0.6667, 0.3333, 0.4376], ["N", 0.8333, 0.6667, 0.4376], ["N", 0.8333, 0.1667, 0.4376], ["Ga", 0.0, 0.5, 0.394], ["Ga", 0.1667, 0.8333, 0.394], ["Ga", 0.0, 0.0, 0.394], ["Ga", 0.1667, 0.3333, 0.394], ["Ga", 0.3333, 0.6667, 0.394], ["Ga", 0.3333, 0.1667, 0.394], ["Ga", 0.5, 0.5, 0.394], ["Ga", 0.6667, 0.8333, 0.394], ["Ga", 0.5, 0.0, 0.394], ["Ga", 0.6667, 0.3333, 0.394], ["Ga", 0.8333, 0.6667, 0.394], ["Ga", 0.8333, 0.1667, 0.394], ["N", 0.1667, 0.6667, 0.3797], ["N", 0.3333, 1.0, 0.3797], ["N", 0.1667, 0.1667, 0.3797], ["N", 0.3333, 0.5, 0.3797], ["N", 0.5, 0.8333, 0.3797], ["N", 0.5, 0.3333, 0.3797], ["N", 0.6667, 0.6667, 0.3797], ["N", 0.8333, 1.0, 0.3797], ["N", 0.6667, 0.1667, 0.3797], ["N", 0.8333, 0.5, 0.3797], ["N", 0.0, 0.8333, 0.3797], ["N", 1.0, 0.3333, 0.3797], ["H", 0.3333, 1.0, 0.3569], ["H", 0.1667, 0.1667, 0.3569], ["H", 0.3333, 0.5, 0.3569], ["H", 0.5, 0.8333, 0.3569], ["H", 0.6667, 0.6667, 0.3569], ["H", 0.6667, 0.1667, 0.3569], ["H", 0.8333, 0.5, 0.3569], ["H", 0.0, 0.8333, 0.3569], ["H", 1.0, 0.3333, 0.3569], ["Ga", 0.0026, 0.5001, 0.998], ["Ga", 0.1658, 0.8379, 0.9978], ["Ga", 0.9914, 0.9994, 0.0004], ["Ga", 0.1679, 0.3319, 0.9987], ["Ga", 0.3363, 0.6725, 0.0003], ["Ga", 0.3244, 0.1622, 0.0003], ["Ga", 0.4966, 0.5048, 0.0003], ["Ga", 0.667, 0.8387, 0.0012], ["Ga", 0.4967, 0.9988, 0.0038], ["Ga", 0.6541, 0.3299, 0.9999], ["Ga", 0.8275, 0.6571, 0.9988], ["Ga", 0.828, 0.1694, 0.9999], ["N", 0.1651, 0.6703, 0.0129], ["N", 0.3281, 0.9998, 0.0151], ["N", 0.1604, 0.1636, 0.0148], ["N", 0.3289, 0.5016, 0.0142], ["N", 0.5005, 0.8335, 0.0164], ["N", 0.4904, 0.3332, 0.0143], ["N", 0.6679, 0.669, 0.0139], ["N", 0.8307, 0.0049, 0.0155], ["N", 0.6631, 0.1701, 0.0151], ["N", 0.8307, 0.4934, 0.0131], ["N", 0.9934, 0.83, 0.0123], ["N", 0.0007, 0.3338, 0.0128], ["Ga", 0.1665, 0.6675, 0.0569], ["Ga", 0.3318, 0.9998, 0.0582], ["Ga", 0.1659, 0.1667, 0.0579], ["Ga", 0.3324, 0.5, 0.0576], ["Ga", 0.5002, 0.8327, 0.0588], ["Ga", 0.4984, 0.3331, 0.0578], ["Ga", 0.6673, 0.6672, 0.0576], ["Ga", 0.8332, 0.0009, 0.0583], ["Ga", 0.667, 0.1677, 0.0582], ["Ga", 0.8334, 0.4989, 0.0572], ["Ga", 0.9991, 0.8328, 0.0568], ["Ga", 0.0005, 0.3336, 0.057], ["N", 0.0, 0.5, 0.0722], ["N", 0.1667, 0.8333, 0.0722], ["N", 0.0, 0.0, 0.0722], ["N", 0.1667, 0.3333, 0.0722], ["N", 0.3333, 0.6667, 0.0722], ["N", 0.3333, 0.1667, 0.0722], ["N", 0.5, 0.5, 0.0722], ["N", 0.6667, 0.8333, 0.0722], ["N", 0.5, 0.0, 0.0722], ["N", 0.6667, 0.3333, 0.0722], ["N", 0.8333, 0.6667, 0.0722], ["N", 0.8333, 0.1667, 0.0722], ["Ga", 0.0, 0.5, 0.1158], ["Ga", 0.1667, 0.8333, 0.1158], ["Ga", 0.0, 0.0, 0.1158], ["Ga", 0.1667, 0.3333, 0.1158], ["Ga", 0.3333, 0.6667, 0.1158], ["Ga", 0.3333, 0.1667, 0.1158], ["Ga", 0.5, 0.5, 0.1158], ["Ga", 0.6667, 0.8333, 0.1158], ["Ga", 0.5, 0.0, 0.1158], ["Ga", 0.6667, 0.3333, 0.1158], ["Ga", 0.8333, 0.6667, 0.1158], ["Ga", 0.8333, 0.1667, 0.1158], ["N", 0.1667, 0.6667, 0.1301], ["N", 0.3333, 1.0, 0.1301], ["N", 0.1667, 0.1667, 0.1301], ["N", 0.3333, 0.5, 0.1301], ["N", 0.5, 0.8333, 0.1301], ["N", 0.5, 0.3333, 0.1301], ["N", 0.6667, 0.6667, 0.1301], ["N", 0.8333, 1.0, 0.1301], ["N", 0.6667, 0.1667, 0.1301], ["N", 0.8333, 0.5, 0.1301], ["N", 0.0, 0.8333, 0.1301], ["N", 1.0, 0.3333, 0.1301], ["Ga", 0.1667, 0.6667, 0.1737], ["Ga", 0.3333, 1.0, 0.1737], ["Ga", 0.1667, 0.1667, 0.1737], ["Ga", 0.3333, 0.5, 0.1737], ["Ga", 0.5, 0.8333, 0.1737], ["Ga", 0.5, 0.3333, 0.1737], ["Ga", 0.6667, 0.6667, 0.1737], ["Ga", 0.8333, 1.0, 0.1737], ["Ga", 0.6667, 0.1667, 0.1737], ["Ga", 0.8333, 0.5, 0.1737], ["Ga", 0.0, 0.8333, 0.1737], ["Ga", 1.0, 0.3333, 0.1737], ["N", 0.0, 0.5, 0.188], ["N", 0.1667, 0.8333, 0.188], ["N", 0.0, 0.0, 0.188], ["N", 0.1667, 0.3333, 0.188], ["N", 0.3333, 0.6667, 0.188], ["N", 0.3333, 0.1667, 0.188], ["N", 0.5, 0.5, 0.188], ["N", 0.6667, 0.8333, 0.188], ["N", 0.5, 0.0, 0.188], ["N", 0.6667, 0.3333, 0.188], ["N", 0.8333, 0.6667, 0.188], ["N", 0.8333, 0.1667, 0.188], ["Ga", 0.0, 0.5, 0.2316], ["Ga", 0.1667, 0.8333, 0.2316], ["Ga", 0.0, 0.0, 0.2316], ["Ga", 0.1667, 0.3333, 0.2316], ["Ga", 0.3333, 0.6667, 0.2316], ["Ga", 0.3333, 0.1667, 0.2316], ["Ga", 0.5, 0.5, 0.2316], ["Ga", 0.6667, 0.8333, 0.2316], ["Ga", 0.5, 0.0, 0.2316], ["Ga", 0.6667, 0.3333, 0.2316], ["Ga", 0.8333, 0.6667, 0.2316], ["Ga", 0.8333, 0.1667, 0.2316], ["N", 0.1667, 0.6667, 0.2459], ["N", 0.3333, 1.0, 0.2459], ["N", 0.1667, 0.1667, 0.2459], ["N", 0.3333, 0.5, 0.2459], ["N", 0.5, 0.8333, 0.2459], ["N", 0.5, 0.3333, 0.2459], ["N", 0.6667, 0.6667, 0.2459], ["N", 0.8333, 1.0, 0.2459], ["N", 0.6667, 0.1667, 0.2459], ["N", 0.8333, 0.5, 0.2459], ["N", 0.0, 0.8333, 0.2459], ["N", 1.0, 0.3333, 0.2459], ["H", 0.3333, 1.0, 0.2686], ["H", 0.1667, 0.1667, 0.2686], ["H", 0.3333, 0.5, 0.2686], ["H", 0.5, 0.8333, 0.2686], ["H", 0.6667, 0.6667, 0.2686], ["H", 0.6667, 0.1667, 0.2686], ["H", 0.8333, 0.5, 0.2686], ["H", 0.0, 0.8333, 0.2686], ["H", 1.0, 0.3333, 0.2686], ["Be", 0.4748, 0.8497, 0.9487], ["O", 0.4626, 0.7156, 0.72], ["O", 0.1151, 0.1169, 0.9137], ["O", 0.0267, 0.3709, 0.9078], ["O", 0.1846, 0.5236, 0.7221], ["Y", 0.7394, 0.4197, 0.8763], ["O", 0.8545, 0.7127, 0.7906], ["Y", 0.6793, 0.6936, 0.9327], ["O", 0.0318, 0.1791, 0.7136], ["O", 0.383, 0.8822, 0.8637], ["Y", 0.8835, 0.5288, 0.798], ["Be", 0.4641, 0.2324, 0.7336], ["O", 0.7372, 0.4058, 0.7599], ["Y", 0.4098, 0.3416, 0.9325], ["Y", 0.4636, 0.5346, 0.8641], ["O", 0.0318, 0.5081, 0.9564], ["Be", 0.8788, 0.4655, 0.7371], ["O", 0.2845, 0.7801, 0.7418], ["O", 0.6357, 0.8095, 0.8246], ["O", 0.8304, 0.5471, 0.713], ["O", 0.2096, 0.7175, 0.9058], ["O", 0.3667, 0.4583, 0.7065], ["O", 0.5062, 0.4763, 0.6631], ["O", 0.627, 0.4713, 0.9114], ["O", 0.6063, 0.3143, 0.9591], ["O", 0.8299, 0.9925, 0.7688], ["O", 0.3428, 0.455, 0.9035], ["Y", 0.1959, 0.1383, 0.701], ["Y", 0.9604, 0.2375, 0.7539], ["Be", 0.7146, 0.45, 0.9399], ["Y", 0.9481, 0.886, 0.7602], ["O", 0.375, 0.6294, 0.7788], ["O", 0.4588, 0.3118, 0.8545], ["Be", 0.6811, 0.4723, 0.7354], ["Y", 0.6263, 0.2013, 0.7877], ["O", 0.8817, 0.3363, 0.7215], ["Be", 0.1333, 0.1568, 0.9482], ["O", 0.1657, 0.8598, 0.9566], ["O", 0.0157, 0.5582, 0.758], ["Y", 0.6219, 0.6512, 0.6998], ["O", 0.4635, 0.4263, 0.8025], ["Be", 0.3522, 0.4171, 0.6742], ["O", 0.8044, 0.159, 0.9588], ["Y", 0.6191, 0.146, 0.9322], ["O", 0.7204, 0.0459, 0.7237], ["Be", 0.5684, 0.4049, 0.8288], ["O", 0.8102, 0.6405, 0.6641], ["O", 0.3266, 0.2161, 0.7445], ["Y", 0.1476, 0.7107, 0.8578], ["Be", 0.4236, 0.7537, 0.7528], ["O", 0.8079, 0.6104, 0.9573], ["Y", 0.0353, 0.2062, 0.8832], ["O", 0.1695, 0.2958, 0.8425], ["Y", 0.0414, 0.3791, 0.6869], ["Y", 0.436, 0.8147, 0.8157], ["O", 0.8114, 0.4032, 0.9229], ["Y", 0.0077, 0.6905, 0.9275], ["O", 0.2834, 0.136, 0.9587], ["O", 0.6848, 0.3596, 0.8234], ["O", 0.4104, 0.1211, 0.8049], ["O", 0.3701, 0.699, 0.96], ["Be", 0.3618, 0.8758, 0.9009], ["Y", 0.1763, 0.4628, 0.8147], ["O", 0.317, 0.6357, 0.6694], ["O", 0.1956, 0.3204, 0.9578], ["Y", 0.3677, 0.8328, 0.6934], ["Be", 0.962, 0.9828, 0.9223], ["O", 0.8436, 0.2383, 0.7922], ["Be", 0.2791, 0.0026, 0.9416], ["O", 0.9776, 0.0334, 0.9597], ["O", 0.546, 0.8959, 0.7691], ["O", 0.1641, 0.312, 0.779], ["O", 0.5201, 0.016, 0.6694], ["Y", 0.6558, 0.9336, 0.8799], ["Be", 0.9388, 0.3911, 0.9318], ["O", 0.835, 0.0216, 0.9135], ["O", 0.1989, 0.3296, 0.6638], ["Y", 0.4676, 0.1051, 0.8554], ["O", 0.1279, 0.9927, 0.7921], ["Be", 0.8164, 0.0257, 0.9486], ["O", 0.5067, 0.5235, 0.9598], ["O", 0.5053, 0.8865, 0.9151], ["O", 0.4869, 0.9823, 0.9639], ["O", 0.0303, 0.5242, 0.8293], ["Y", 0.6675, 0.1912, 0.7008], ["Be", 0.5289, 0.3429, 0.677], ["Y", 0.7889, 0.0363, 0.8148], ["O", 0.6666, 0.8208, 0.667], ["O", 0.8436, 0.1847, 0.6672], ["O", 0.5012, 0.1181, 0.7405], ["O", 0.3343, 0.617, 0.8432], ["Be", 0.1386, 0.8908, 0.8153], ["O", 0.6871, 0.8682, 0.9602], ["Be", 0.3298, 0.5805, 0.705], ["O", 0.5639, 0.3483, 0.7123], ["Y", 0.3671, 0.4418, 0.7545], ["Y", 0.9909, 0.7771, 0.6927], ["O", 0.8761, 0.0157, 0.8559], ["Y", 0.8607, 0.7834, 0.864], ["Y", 0.2711, 0.2165, 0.8114], ["O", 0.3671, 0.0248, 0.9126], ["O", 0.3758, 0.2072, 0.6685], ["O", 0.0754, 0.8627, 0.846], ["Y", 0.8386, 0.0001, 0.6903], ["O", 0.912, 0.826, 0.9133], ["O", 0.6516, 0.1814, 0.8834], ["Y", 0.2924, 0.9713, 0.7643], ["O", 0.9274, 0.6276, 0.8793], ["O", 0.2308, 0.8253, 0.8061], ["Be", 0.6856, 0.964, 0.7525], ["O", 0.9618, 0.5071, 0.6658], ["Y", 0.2276, 0.533, 0.9288], ["Be", 0.8165, 0.5038, 0.6768], ["O", 0.8334, 0.8229, 0.7164], ["O", 0.0214, 0.984, 0.6682], ["O", 0.1249, 0.9342, 0.7279], ["O", 0.6378, 0.7297, 0.8864], ["O", 0.6093, 0.5639, 0.7468], ["O", 0.6028, 0.0434, 0.8266], ["O", 0.6706, 0.5701, 0.8414], ["Be", 0.1604, 0.6217, 0.7431], ["O", 0.6755, 0.3552, 0.6648], ["Y", 0.6334, 0.6479, 0.796], ["O", 0.1887, 0.829, 0.6688]]}, "definitions": "The barrier for holes is the channel's valence edge less the insulator's, and that for electrons is the insulator's conduction edge less the channel's. By our own rule, the glass's valence edge passes over one filled level for every 20 anions, which in oxides usually puts it 0.2 to 0.7 eV under the highest, and with nitrogen can put it further. Its conduction edge passes over up to as many empty levels that are spread over fewer than ten atoms.", "run_times": ["r²SCAN and HSE06 on the channel's crystal (4 atoms): 11 s on 16 vCPUs (Intel Xeon).", "melt, quench and vibrations of the glass with PET-MAD, 6 runs (115 atoms): 3,031 to 3,134 s each on 4 vCPUs (AMD EPYC).", "r²SCAN relaxation of the glass in the DFT code, 6 runs (115 atoms): 94 to 575 s each on 16 vCPUs (AMD EPYC, Intel Xeon).", "levels of the glass in the DFT code, once with HSE06 and twice with dielectric-dependent PBE0, 6 runs (115 atoms): 187 to 398 s each on 16 vCPUs (AMD EPYC, Intel Xeon).", "melt and quench of the insulator on the channel with PET-MAD, 10 runs (292 atoms): 877 to 1,833 s each on 16 vCPUs (AMD EPYC, Intel Xeon).", "r²SCAN relaxation of the stack in the DFT code, 10 runs (382 atoms): 341 to 875 s each on 16 vCPUs (AMD EPYC, Intel Xeon)."]}